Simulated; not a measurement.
{"formula": "Y2MnSnO6", "space_group": "R3", "property": "orbital make-up of the electronic states", "method": {"name": "r²SCAN+U (U = 1.7 eV on Mn), with Löwdin's projections of the states", "program": "our DFT code", "known_error": "In our tests on eleven compounds of Cr to Ni, VASP's U, which acts on other orbitals than our DFT code's, gave the d states 1 to 9 points more of the valence edge, in one made the lowest empty state another band's, and moved the d states' centre up by up to 0.4 eV and the anion's p down by up to 0.6 in the five where those were compared, while another choice of orbitals often changes a share by 10 to 60% of itself."}, "notes": ["Our DFT code projects the states on free atoms' orbitals, made orthogonal by Löwdin's method, and our own script averages over energy, so counts and shares are approximate.", "A shell's centre is the mean energy of the middle 80% of its filled states, over all its element's atoms, and its marks are the means around their 10% and 90% points. Its count includes its share of the bonds, so a formally empty shell has one too.", "What a shell has below the lowest energy that is counted, as in the 2s bands of N, O and F, is left out, so its count can be short.", "Energies are from the valence-band top, and states are counted down to −12 eV, or −17 for Sn 5s. A shell may have gaps between its marks, so its centre is a mean and needn't be a level. Weight in a distant band can pull a mark far out, and the centre too.", "The U lowers the filled states of the shell that it acts on and raises the empty ones, so these figures depend on its size.", "The shares of the highest filled and the lowest empty state are means over any states that are degenerate with them. Those within 0.3 eV can differ, since a flatter band nearby can outweigh that state.", "The d shell of Y is wide enough to take in part of the neighbours' states, so its weight in the filled states can be too high.", "These states are calculated without spin–orbit coupling, which would split Sn 5p.", "The remaining notes are on the crystal's structure and ground state.", "In our tests on oxides of divalent Mn or Ni, the gap in r²SCAN with a U was mostly too narrow, by up to 1.8 eV.", "r²SCAN+U can choose the wrong magnetic order, or give one to a crystal that really has none."], "caution": "Some of these results are doubtful; see the notes after them.", "structure": {"cell": {"a": 5.591, "c": 14.542}, "sites": [["Y", "3a", 0, 0, 0], ["Y", "3a", 0, 0, 0.4978], ["Mn", "3a", 0, 0, 0.2219], ["Sn", "3a", 0, 0, 0.7125], ["O", "9b", 0.05, 0.3446, 0.7791], ["O", "9b", 0.0592, 0.689, 0.283]], "relaxed_in": "r²SCAN+U (U = 1.7 eV on Mn)", "starting_structure": "a calculated one from the Alexandria database"}, "values": {"filled_shells": {"Y 4d": {"electrons_per_atom": 1.2, "centre_eV": -3.77, "lower_mark_eV": -5.7, "upper_mark_eV": -2.2}, "Mn 3d": {"electrons_per_atom": 5.2, "centre_eV": -2.31, "lower_mark_eV": -4.5, "upper_mark_eV": -0.2}, "Sn 5s": {"electrons_per_atom": 0.6, "centre_eV": -7.36, "lower_mark_eV": -7.5, "upper_mark_eV": -5.2}, "Sn 5p": {"electrons_per_atom": 0.9, "centre_eV": -4.84, "lower_mark_eV": -5.5, "upper_mark_eV": -3.0}, "O 2p": {"electrons_per_atom": 5.0, "centre_eV": -3.17, "lower_mark_eV": -5.3, "upper_mark_eV": -1.7}}, "shares_within_0.3_eV_of_the_valence_band_top_percent": {"Mn 3d": 49, "O 2p": 44, "Y 4d": 2, "Sn 5p": 1, "the rest": 4}, "shares_within_0.3_eV_of_the_conduction_band_bottom_percent": {"Sn 5s": 20, "O 2p": 15, "Y 4d": 4, "Sn 5p": 1, "the rest": 59}, "shares_of_the_highest_filled_state_percent": {"O 2p": 48, "Mn 3d": 47, "Y 4d": 1, "the rest": 3}, "shares_of_the_lowest_empty_state_percent": {"Sn 5s": 19, "O 2p": 13, "Y 4d": 3, "Sn 5p": 1, "the rest": 65}}, "ground_state": {"method": "r²SCAN+U", "program": "our DFT code", "energy_above_hull_meV_per_atom": 59, "magnetic_order": "antiferromagnetic"}, "notes_on_the_results": {"notes": ["The rest of the states lies in shells that aren't named, such as most elements' outer s, or in no orbital, as between the atoms. At the conduction-band bottom it is so large that the named shells are a poor description. Most metals' empty p shells aren't projected on, so their neighbours' counts and shares take in part of that weight."]}, "run_times": {"this_property": ["Our DFT code, r²SCAN+U single point with density of states (20 atoms, 75 k-points, 700-point k-mesh for the density of states, spin-polarised): 4.8 min on 16 vCPUs (AMD EPYC)."]}}